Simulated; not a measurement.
{"formula": "TiMoTe3F", "space_group": "P3m1", "property": "phonon spectrum", "method": {"name": "harmonic phonons by finite displacements in r²SCAN+rVV10", "program": "The DFT code for the forces and phonopy 4.13 for the interpolation, with our own scripts for the force constants and sums", "known_error": "In our tests of r²SCAN on magnetic insulators, mostly with a U, the highest optical frequency at Γ, without any longitudinal shift, was typically 1% from the measured one and at worst 35% (17 crystals), and the entropy, which lacks the spins' part, up to 22% too low (4)."}, "notes": ["The force constants are from frozen waves at 4 distinct wavevectors, on a superlattice that is at least 6 Å across.", "The sums over the modes are given whether or not the crystal survives to each temperature, and leave out anharmonicity, thermal expansion and the spins' part.", "An instability between the calculated wavevectors could be missed, as could a weak one to a uniform strain.", "The Debye temperature is that of a Debye spectrum with the same mean frequency, and can lie far from the usual one, which rests on the sound waves.", "The dispersion's lines are in the reciprocal axes of the conventional cell, and run from Γ up to the wave that doubles the primitive cell. A point with * is interpolated, which is least sure for the lowest branches, and can make a real mode imaginary. On a superlattice under 10 Å across, a low mode with * can be off by half or more, as one was in our test of HfVGe. Without the LO–TO splitting, its longitudinal modes may be too low at ζ = 0, and any interpolated point is less sure.", "The values leave out spin–orbit coupling.", "The remaining notes are on the crystal's structure and ground state.", "Without a U, the gap in r²SCAN+rVV10 of a compound with moments on an open d shell can be several times too narrow.", "With spin–orbit coupling a gap in r²SCAN+rVV10 is usually too narrow, so it needn't be nearer the real one than the gap without.", "r²SCAN+rVV10 can choose the wrong magnetic order, or give one to a crystal that really has none."], "caution": "Some of these results are doubtful; see the notes after them.", "structure": {"cell": {"a": 3.475, "c": 12.886}, "sites": [["Ti", "1a", 0, 0, 0], ["Mo", "1b", "1/3", "2/3", 0.4371], ["Te", "1a", 0, 0, 0.2966], ["Te", "1a", 0, 0, 0.5787], ["Te", "1b", "1/3", "2/3", 0.8548], ["F", "1b", "1/3", "2/3", 0.0824]], "relaxed_in": "r²SCAN+rVV10", "starting_structure": "a calculated one, made by putting other elements into a structure from the Materials Project or the Crystallography Open Database and relaxing it with the learned potential PET-OMat"}, "values": {"has_imaginary_modes": false, "highest_frequency_cm-1": 404, "optical_frequencies_at_gamma_cm-1": [27, 27, 45, 115, 115, 122, 122, 178, 211, 211, 242, 242, 262, 295, 376], "frequencies_at_zone_boundary_cm-1": {"A": [16, 16, 22, 22, 27, 36, 115, 115, 122, 122, 178, 211, 211, 242, 242, 262, 297, 404], "L": [77, 82, 84, 102, 106, 117, 122, 138, 142, 158, 173, 192, 217, 240, 247, 251, 265, 327], "M": [78, 82, 82, 100, 105, 119, 122, 137, 142, 158, 173, 192, 217, 240, 247, 251, 265, 327]}, "dispersion_cm-1": {"(ζ, 0, 0)": {"ζ = 0": [0, 0, 0, 27, 27, 45, 115, 115, 122, 122, 178, 211, 211, 242, 242, 262, 295, 376], "ζ = 1/8*": [28, 33, 39, 46, 51, 56, 115, 117, 124, 130, 172, 209, 215, 242, 244, 260, 291, 368], "ζ = 1/4*": [53, 56, 60, 71, 88, 91, 117, 122, 130, 147, 164, 203, 221, 241, 248, 255, 281, 350], "ζ = 3/8*": [71, 75, 76, 94, 104, 108, 120, 135, 135, 157, 167, 196, 220, 240, 249, 252, 270, 333], "ζ = 1/2": [78, 82, 82, 100, 105, 119, 122, 137, 142, 158, 173, 192, 217, 240, 247, 251, 265, 327]}, "(ζ, ζ, 0)": {"ζ = 0": [0, 0, 0, 27, 27, 45, 115, 115, 122, 122, 178, 211, 211, 242, 242, 262, 295, 376], "ζ = 1/6*": [61, 65, 72, 80, 92, 97, 116, 124, 135, 149, 162, 204, 222, 240, 249, 252, 277, 343], "ζ = 1/4*": [77, 88, 98, 103, 105, 111, 124, 130, 148, 153, 162, 205, 221, 238, 240, 250, 265, 326], "ζ = 1/3*": [82, 95, 103, 104, 119, 123, 125, 135, 151, 155, 158, 213, 220, 228, 237, 250, 261, 321], "ζ = 1/2": [78, 82, 82, 100, 105, 119, 122, 137, 142, 158, 173, 192, 217, 240, 247, 251, 265, 327]}, "(0, 0, ζ)": {"ζ = 0": [0, 0, 0, 27, 27, 45, 115, 115, 122, 122, 178, 211, 211, 242, 242, 262, 295, 376], "ζ = 1/8*": [5, 5, 8, 27, 27, 44, 115, 115, 122, 122, 178, 211, 211, 242, 242, 262, 295, 380], "ζ = 1/4*": [10, 10, 16, 25, 25, 41, 115, 115, 122, 122, 178, 211, 211, 242, 242, 262, 296, 391], "ζ = 3/8*": [14, 14, 23, 23, 23, 38, 115, 115, 122, 122, 178, 211, 211, 242, 242, 262, 297, 400], "ζ = 1/2": [16, 16, 22, 22, 27, 36, 115, 115, 122, 122, 178, 211, 211, 242, 242, 262, 297, 404]}}, "density_of_states": {"bin_width_cm-1": 25, "percent_of_modes": [0, 3, 7, 14, 16, 10, 10, 2, 9, 12, 8, 2, 1, 3, 1, 0, 0]}, "mean_frequency_cm-1": 165, "mean_frequency_by_element_cm-1": {"Ti": 200, "Mo": 211, "Te": 132, "F": 183}, "debye_temperature_of_the_mean_frequency_K": 316, "widest_gap_cm-1": 22, "branch_groups": [{"branches": 11, "range_cm-1": [0, 178], "kinetic_energy_percent": {"Te": 71, "F": 17}}, {"branches": 6, "range_cm-1": [192, 297], "kinetic_energy_percent": {"Ti": 37, "Mo": 37, "Te": 20}}, {"branches": 1, "range_cm-1": [319, 404], "kinetic_energy_percent": {"F": 83, "Ti": 15}}], "zero_point_energy_meV_per_atom": 30.7, "vibrational_free_energy_meV_per_atom": {"50 K": 30, "100 K": 26, "200 K": 6, "298 K": -26, "600 K": -164, "1000 K": -406}, "vibrational_entropy_J_per_K_mol_atoms": {"50 K": 4.1, "100 K": 12.4, "200 K": 25.7, "298 K": 34.8, "600 K": 51.7, "1000 K": 64.3}, "isochoric_heat_capacity_J_per_K_mol_atoms": {"50 K": 7.9, "100 K": 16.0, "200 K": 21.8, "298 K": 23.4, "600 K": 24.5, "1000 K": 24.8}, "isochoric_specific_heat_at_298_K_J_per_g_K": 0.258, "mean_on_site_force_constant_N_per_m": {"Ti": 127, "Mo": 284, "Te": 156, "F": 50}, "rms_displacement_along_one_axis_at_298_K_Å": {"Ti": 0.103, "Mo": 0.075, "Te": 0.087, "F": 0.171}, "rms_displacement_along_one_axis_at_0_K_Å": {"Ti": 0.048, "Mo": 0.033, "Te": 0.036, "F": 0.082}, "rms_displacement_by_axis_at_298_K_Å": {"Ti": {"c": 0.102, "perpendicular to c": 0.104}, "Mo": {"c": 0.069, "perpendicular to c": 0.078}, "Te": {"c": 0.085, "perpendicular to c": 0.088}, "F": {"c": 0.099, "perpendicular to c": 0.197}}}, "ground_state": {"method": "r²SCAN+rVV10", "program": "dft", "energy_above_hull_meV_per_atom": 229, "magnetic_order": "ferromagnetic", "kind_of_order_is_decided_in_this_method": false}, "notes_on_the_results": {"notes": ["Those differ slightly, which adds to the error of any difference between the runs, and can by itself fail a check.", "No Born charges could be had, so the LO–TO splitting is left out near Γ, and the top of each band of modes may be too low. So may the highest frequency, and any gap between the bands may be too wide or not be real.", "The zone's boundary is listed only where a wave doubles the cell. The softest mode there has 72% of its kinetic energy on Te and 27% on Mo, and moves the atoms mostly perpendicular to c.", "The displacements are rough, since they rest on long waves that slide layers, chains or molecules past one another.", "The forces are those of its calculated ferromagnetic order at 0 K.", "The remaining notes are on the crystal's structure and ground state.", "The crystal's relaxation moved far from the starting structure.", "The magnetic order is undecided, since the lowest states are too close to rank with confidence."]}, "run_times": {"this_property": ["r²SCAN+rVV10 single point (6 atoms, 576 k-points, spin-polarised): 43 s on 4 vCPUs (AMD EPYC).", "r²SCAN+rVV10 single point, 42 runs (spin-polarised): from 29 s (6 atoms, 576 k-points) to 71 s (12 atoms, 288 k-points) on 16 vCPUs (AMD EPYC), summing to 34 min.", "PBEsol+U single point, 2 runs (6 atoms, 98 k-points, spin-polarised): 22 to 34 s each on 4 vCPUs (AMD EPYC).", "PBEsol+U search for the lowest filling of the orbitals, 3 runs (6 atoms, spin-polarised, light settings): from 6 s (25 k-points) to 2.1 min (36 k-points) on 4 vCPUs (AMD EPYC), summing to 3.0 min.", "PBEsol+U single point, 6 runs (6 atoms, spin-polarised): from 7 s (36 k-points, light settings) to 16 s (98 k-points) on 4 vCPUs (AMD EPYC), summing to 71 s.", "PBEsol+U relaxation (6 atoms, 324 k-points, spin-polarised, 10 steps): 1.9 min on 4 vCPUs (AMD EPYC).", "PBEsol+U relaxation, 4 runs (6 atoms, spin-polarised): from 29 s (288 k-points, 6 steps) to 1.7 min (363 k-points, 19 steps) on 16 vCPUs (AMD EPYC), summing to 3.6 min.", "PBEsol+U single point with band energies (6 atoms, 720 k-points, bands at 446 k-points, spin-polarised): 39 s on 16 vCPUs (AMD EPYC).", "phonopy, phonon spectrum and thermal properties from given force constants (6 atoms): 1 s on 4 vCPUs (Intel Xeon).", "phonopy, phonon density of states from given force constants (6 atoms): 1 s on 4 vCPUs (Intel Xeon).", "phonopy, phonon dispersion from given force constants (6 atoms): 1 s on 4 vCPUs (Intel Xeon).", "Together these used 11 vCPU-hours."]}}